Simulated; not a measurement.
{"formula": "RbCaTiBr6", "space_group": "C2/c", "property": "magnetic ground state among collinear orders", "method": {"name": "r²SCAN+U+rVV10 (U = 1.4 eV on Ti)", "program": "dft", "known_error": "On oxides and halides with a U in our tests, it told rightly whether a magnet has a net moment or is an antiferromagnet in 158 of 184, missed measured ordered moments by 0.3 μB on average, and gave an order to 10 of 11 that really have none. Its competing phases and elements may have used any of our builds. Put on one zero, their energies agreed within 0.13 meV per atom in nine of ten, but about one magnetic run in fifty ended in another state."}, "notes": ["The moments are spins alone, and a site's is that within a sphere whose radius is about 0.4 of its atom's shortest bond.", "In our tests on five chlorides and bromides, the gap in r²SCAN with a U was up to 1.5 eV too narrow.", "A U can give moments to a compound with one d electron that really has none, as it does the metal SrVO₃, and VO₂, whose ions really pair.", "With a U, an order of the d orbitals can distort a crystal far more than it really does."], "caution": "Some of these results are doubtful; see the notes after them.", "structure": {"cell": {"a": 7.171, "b": 12.302, "c": 14.467, "beta": 90.43}, "sites": [["Rb", "4a", 0, 0, 0], ["Ca", "4e", 0, 0.3324, 0.25], ["Ti", "4e", 0, 0.6681, 0.25], ["Br", "8f", 0.1311, 0.4859, 0.8566], ["Br", "8f", 0.165, 0.1928, 0.8571], ["Br", "8f", 0.2058, 0.1766, 0.3565]], "relaxed_in": "r²SCAN+U+rVV10 (U = 1.4 eV on Ti)", "starting_structure": "a calculated one from the Alexandria database"}, "values": {"magnetic_order": "ferromagnetic", "kind_of_order_is_decided_in_this_method": false, "net_moment_μB_per_formula_unit": 1.0, "magnetisation_T": 0.037, "site_moments_μB": {"Ti": 0.89}, "list_of_orders": [{"order": "parallel spins", "energy_meV_per_magnetic_atom": 0}, {"order": "spins opposed in none of the Ti–Ti pairs at 7.12 Å and half at 8.30 Å", "energy_meV_per_magnetic_atom": 0.0}, {"order": "spins opposed in none of the Ti–Ti pairs at 7.12 Å and all at 8.30 Å", "energy_meV_per_magnetic_atom": 0.0}, {"order": "spins opposed in half of the Ti–Ti pairs at 7.12 Å and all at 8.30 Å", "energy_meV_per_magnetic_atom": 0.1}, {"order": "spins opposed in all of the Ti–Ti pairs at 7.12 Å and none at 8.30 Å", "energy_meV_per_magnetic_atom": 0.3}]}, "ground_state": {"method": "r²SCAN+U+rVV10", "program": "dft", "energy_above_hull_meV_per_atom": 35}, "notes_on_the_results": {"notes": ["By their coarse meshes of k-points, the list's energies can be several meV off.", "The crystal's relaxation began in space group P-31c with 18 atoms in the primitive cell, and didn't keep that symmetry.", "The magnetic order is undecided, since the lowest states are too close to rank with confidence. One of them has opposed spins and no net moment, and the values are for another. The spins lie 7.1 Å or more apart and hardly couple, so they would be paramagnetic at all but the lowest temperatures.", "This is the lowest state found from ten collinear starts. The list's distances and energies, per Ti, are from rougher runs with fewer k-points, on the structure relaxed from parallel spins. In the rougher runs, an opposed order at +0.1 meV per Ti has a gap in r²SCAN+U+rVV10 that is 0.11 eV wider than parallel spins'. The list leaves out further states, from +0.1 up.", "The electrons with a U may settle in several states, and this is the lowest that a search found in this cell. The orbitals with a U have less symmetry than the starting structure, and the atoms were free to follow. A run that starts from free atoms' orbitals, with high parallel spins, ends instead in a metal. That lies 49 meV per atom above the lowest state that a search of the orbitals finds, with both on a starting guess that a learned potential had relaxed and DFT hadn't."]}}